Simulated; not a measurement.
{"formula": "NaScSiS4", "space_group": "P2_1/m", "property": "effective masses", "method": {"name": "r²SCAN without spin–orbit coupling or phonons, as the bare bands' conductivity masses, averaged over each edge's carriers at 300 K", "program": "The DFT code and BoltzTraP2 26.3.1", "known_error": "In our tests against HSE06 with spin–orbit coupling, r²SCAN's mean masses were 8% off for the electrons of 12 semiconductors and 13% off for the holes of nine, which were mostly too light."}, "notes": ["A carrier's mass is the harmonic mean over directions.", "The distance to the next band is the least at one k-point, among the states within 0.1 eV of the edge.", "Coordinates of k are in the reciprocal axes of the conventional cell.", "The remaining notes are on the crystal's structure and ground state.", "The gap in r²SCAN is typically 20 to 30% too narrow, by our tests."], "values": {"electron_mass_mₑ": 1.7, "electron_masses_by_direction_mₑ": {"along b": 0.99, "at 2° from a": 1.4, "at 2° from the normal to the ab plane": 22}, "electron_density_of_states_mass_mₑ": 3.1, "effective_density_of_conduction_states_at_300_K_per_cm3": 1.4e+20, "conduction_bottom_at": "zone-boundary point k = (0.5, 0, 0)", "distance_to_the_next_conduction_band_eV": 0.21, "hole_mass_mₑ": 1.2, "hole_masses_by_direction_mₑ": {"along b": 0.42, "at 10° from the normal to the ab plane": 6.9, "at 10° from a": 12}, "hole_density_of_states_mass_mₑ": 3.4, "effective_density_of_valence_states_at_300_K_per_cm3": 1.6e+20, "valence_top_at": "Γ", "distance_to_the_next_valence_band_eV": 0.13}, "structure": {"cell": {"a": 6.165, "b": 6.577, "c": 7.724, "beta": 106.34}, "sites": [["Na", "2e", 0.2388, 0.25, 0.0571], ["Sc", "2e", 0.2186, 0.25, 0.5515], ["Si", "2e", 0.7541, 0.25, 0.6738], ["S", "2e", 0.5472, 0.25, 0.8452], ["S", "2e", 0.5471, 0.25, 0.4077], ["S", "4f", 0.0098, 0.504, 0.2818]], "relaxed_in": "r²SCAN", "starting_structure": "a calculated one from the Alexandria database"}, "ground_state": {"method": "r²SCAN", "program": "dft", "energy_above_hull_meV_per_atom": 53, "magnetic_order": "none"}, "run_times": {"this_property": ["r²SCAN single point with band energies, 6 runs (14 atoms, 30 k-points): from 10 s (bands at 63 k-points) to 26 s (bands at 320 k-points) on 16 vCPUs (Intel Xeon), summing to 1.8 min.", "r²SCAN single point with band energies (14 atoms, 30 k-points, bands at 2 k-points): 9 s on 4 vCPUs (Intel Xeon).", "BoltzTraP2, band interpolation and Boltzmann transport (14 atoms, 5 bands, 675 irreducible k-points): 29 s on 4 vCPUs (AMD EPYC).", "Together these used 31 vCPU-minutes."]}}